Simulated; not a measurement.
{"formula": "C18H18N4O4", "space_group": "P-1", "property": "orbital make-up of the electronic states", "method": {"name": "r²SCAN+rVV10, with Löwdin's projections of the states", "program": "our DFT code", "known_error": "In our tests on 61 crystals, our DFT code and VASP agreed within 0.05 eV on a centre and 1 point on a share nine times in ten, but another choice of orbitals often changes a share by 10 to 60% of itself, and typically moves a centre by 0.1 eV, or by 0.3 for an early metal's d and 0.7 for a metal's p."}, "notes": ["Our DFT code projects the states on free atoms' orbitals, made orthogonal by Löwdin's method, and our own script averages over energy, so counts and shares are approximate.", "A shell's centre is the mean energy of the middle 80% of its filled states, over all its element's atoms, and its marks are the means around their 10% and 90% points. Its count includes its share of the bonds, so a formally empty shell has one too.", "What a shell has below the lowest energy that is counted, as in the 2s bands of N, O and F, is left out, so its count can be short.", "Energies are from the valence-band top, and states are counted down to −12 eV. A shell may have gaps between its marks, so its centre is a mean and needn't be a level. Weight in a distant band can pull a mark far out, and the centre too.", "The shares of the highest filled and the lowest empty state are means over any states that are degenerate with them. Those within 0.3 eV can differ, since a flatter band nearby can outweigh that state.", "The rest of the states lies in shells that aren't named, such as most elements' outer s, or in no orbital, as between the atoms.", "The remaining notes are on the crystal's structure and ground state.", "In a crystal of molecules, the gap in r²SCAN+rVV10 was typically 35 to 45% narrower than by G₀W₀ in our tests."], "values": {"filled_shells": {"C 2p": {"electrons_per_atom": 2.8, "centre_eV": -4.35, "lower_mark_eV": -9.0, "upper_mark_eV": -0.8}, "H 1s": {"electrons_per_atom": 0.7, "centre_eV": -4.92, "lower_mark_eV": -9.4, "upper_mark_eV": -1.4}, "O 2p": {"electrons_per_atom": 4.4, "centre_eV": -3.21, "lower_mark_eV": -8.0, "upper_mark_eV": -0.9}, "N 2p": {"electrons_per_atom": 2.7, "centre_eV": -4.48, "lower_mark_eV": -8.5, "upper_mark_eV": -0.1}}, "shares_within_0.3_eV_of_the_valence_band_top_percent": {"N 2p": 45, "C 2p": 32, "H 1s": 13, "O 2p": 2, "the rest": 9}, "shares_within_0.3_eV_of_the_conduction_band_bottom_percent": {"O 2p": 37, "C 2p": 32, "N 2p": 28, "H 1s": 1, "the rest": 3}, "shares_of_the_highest_filled_state_percent": {"N 2p": 50, "C 2p": 24, "H 1s": 15, "O 2p": 1, "the rest": 10}, "shares_of_the_lowest_empty_state_percent": {"O 2p": 39, "C 2p": 32, "N 2p": 26, "H 1s": 1, "the rest": 2}}, "structure": {"cell": {"a": 7.005, "b": 7.006, "c": 9.128, "alpha": 83.27, "beta": 78.32, "gamma": 64.23}, "sites": [["C", "2i", 0.0342, 0.0909, 0.4863], ["C", "2i", 0.1452, 0.7013, 0.5574], ["C", "2i", 0.251, 0.2961, 0.0552], ["C", "2i", 0.3175, 0.7744, 0.9748], ["C", "2i", 0.3343, 0.3028, 0.1785], ["C", "2i", 0.3764, 0.718, 0.6993], ["C", "2i", 0.3868, 0.254, 0.9177], ["C", "2i", 0.3981, 0.7815, 0.0993], ["C", "2i", 0.451, 0.7316, 0.8347], ["H", "2i", 0.0799, 0.1179, 0.587], ["H", "2i", 0.0933, 0.5728, 0.5672], ["H", "2i", 0.0854, 0.3207, 0.0669], ["H", "2i", 0.1766, 0.05, 0.3988], ["H", "2i", 0.151, 0.8013, 0.9854], ["H", "2i", 0.2311, 0.3371, 0.2869], ["H", "2i", 0.2877, 0.6612, 0.4688], ["H", "2i", 0.2968, 0.815, 0.2082], ["H", "2i", 0.4895, 0.707, 0.5945], ["O", "2i", 0.1111, 0.2754, 0.8051], ["O", "2i", 0.4229, 0.2009, 0.6667], ["N", "2i", 0.1955, 0.7155, 0.7011], ["N", "2i", 0.3012, 0.2431, 0.7877]], "relaxed_in": "r²SCAN+rVV10", "starting_structure": "a measured one from the Crystallography Open Database"}, "ground_state": {"method": "r²SCAN+rVV10", "program": "our DFT code", "energy_above_hull_meV_per_atom": 356, "magnetic_order": "none"}, "notes_on_the_results": {"notes": ["The remaining notes are on the crystal's structure and ground state.", "Its volume ends 5% smaller than in the measured structure from which it began. The calculation leaves out thermal and zero-point expansion."]}, "run_times": {"this_property": ["Our DFT code, r²SCAN+rVV10 single point with density of states (44 atoms, 48 k-points, 567-point k-mesh for the density of states): 1.7 min on 16 vCPUs (Intel Xeon)."]}}